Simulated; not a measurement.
{"formula": "Y4MgRuCu2", "space_group": "R-3m", "property": "relaxed structure and formation energy", "method": {"name": "r²SCAN", "program": "dft", "known_error": "On alloys and other crystals with few anions or none in our tests, it missed measured formation enthalpies by 0.05 eV per atom and volumes by 1.5% on average. Its competing phases and elements may have used any of our builds. Put on one zero, their energies agreed within 0.13 meV per atom in nine of ten, but about one magnetic run in fifty ended in another state."}, "notes": ["A learned potential took the relaxation's first steps, and DFT finished it. No distortion of lower symmetry was looked for, except any that an order of spins or orbitals brings, so the crystal may be unstable against one.", "The hull is built from a list of measured and predicted phases of these elements, in the same method. Most of those were relaxed by a learned potential and then loosely by DFT, which in a few left the potential's cell as it was.", "In our tests the cohesive energies of 22 transition metals missed by 0.4 eV per atom on average, and a compound carries its elements' errors in proportion.", "The states at the Fermi level are averaged over about 0.1 eV.", "A label such as Y1 counts that element's sites, in the structure's order.", "The formation energy is relative to hcp Y (ferromagnetic in r²SCAN, unlike the real metal; the moments lower that metal by about 40 meV per Y atom), hcp Mg, hcp Ru and fcc Cu.", "Our list of phases has no other structure of this formula, so none was compared."], "values": {"formation_energy_eV_per_atom": -0.209, "energy_above_hull_meV_per_atom": 61, "cohesive_energy_eV_per_atom": 4.24, "band_gap_eV": 0.0, "states_at_fermi_level_per_eV_per_atom": 0.7, "unenhanced_sommerfeld_coefficient_mJ_per_K2_per_mol_of_atoms": 1.65, "density_g_per_cm3": 5.72, "volume_Å3_per_atom": 22.06, "magnetic_order": "none", "dimensions_of_bonding": 3, "is_polar": false, "nearest_neighbours_Å": {"Y–Ru": 2.81, "Y–Cu": 2.93, "Y–Mg": 3.15}, "neighbours": {"Y1": "3 Ru at 2.99 Å, 4 Cu (1 at 3.10 and 3 at 3.23 Å), 1 Mg at 3.28 Å and 6 Y (3 at 3.31 and 3 at 3.50 Å)", "Y2": "1 Ru at 2.81 Å, 4 Cu (3 at 2.93 and 1 at 3.09 Å), 3 Mg at 3.15 Å and 3 Y at 3.50 Å", "Mg": "8 Y (6 at 3.15 and 2 at 3.28 Å) and 6 Cu at 3.40 Å", "Ru": "8 Y (2 at 2.81 and 6 at 2.99 Å) [cube]", "Cu": "8 Y at 2.93 to 3.23 Å and 3 Mg at 3.40 Å"}, "shortest_distances_of_other_pairs_Å": {"Ru–Cu": 3.68}, "lowest_mixture_of_other_formulas": [{"formula": "Y2MgCu2", "space_group": "P4/mbm", "share_of_atoms": 0.536, "formation_energy_eV_per_atom": -0.232, "structure_is_from": "the Materials Project"}, {"formula": "Y5Ru2", "space_group": "C2/c", "share_of_atoms": 0.25, "formation_energy_eV_per_atom": -0.323, "structure_is_from": "the Materials Project"}, {"formula": "Y2RuCu", "space_group": "P4/mmm", "share_of_atoms": 0.143, "formation_energy_eV_per_atom": -0.316, "structure_is_from": "OQMD"}, {"formula": "Y2MgRu", "space_group": "P4/mmm", "share_of_atoms": 0.071, "formation_energy_eV_per_atom": -0.285, "structure_is_by_analogy": true}], "energy_above_that_mixture_meV_per_atom": 61}, "structure": {"cell": {"a": 4.989, "c": 24.557}, "sites": [["Y", "6c", 0, 0, 0.1334], ["Y", "6c", 0, 0, 0.3854], ["Mg", "3a", 0, 0, 0], ["Ru", "3b", 0, 0, 0.5], ["Cu", "6c", 0, 0, 0.2596]], "relaxed_in": "r²SCAN", "before_relaxation": {"source": "a calculated one from the Alexandria database", "space_group": "R-3m", "cell": {"a": 5.016, "c": 24.595}, "sites": [["Y", "6c", 0, 0, 0.1331], ["Y", "6c", 0, 0, 0.3849], ["Mg", "3a", 0, 0, 0], ["Ru", "3b", 0, 0, 0.5], ["Cu", "6c", 0, 0, 0.2603]]}}, "notes_on_the_results": {"notes": ["No lower state came from starting with parallel or opposed spins."]}, "run_times": {"relaxation_and_ground_state": ["The learned potential PET-MAD, first guess at the structure, which DFT may not use (8 atoms): 15 s on 4 vCPUs (AMD EPYC).", "r²SCAN single point, 11 runs: from 7 s (8 atoms, 196 k-points, light settings) to 32 s (16 atoms, 98 k-points, spin-polarised, light settings) on 4 vCPUs (AMD EPYC), summing to 3.2 min.", "r²SCAN relaxation (8 atoms, 256 k-points, 4 steps): 8 s on 16 vCPUs (AMD EPYC).", "r²SCAN single point with band energies (8 atoms, 256 k-points, bands at 150 k-points): 9 s on 16 vCPUs (AMD EPYC).", "Together these used 18 vCPU-minutes."]}}